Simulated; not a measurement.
{"formula": "CaMg2AsN", "space_group": "P4/mmm", "property": "spin–orbit splittings at the band edges", "method": {"name": "r²SCAN with spin–orbit coupling", "program": "dft", "known_error": "In our tests on 11 semiconductors with no atom heavier than tellurium, r²SCAN's split-off energies were typically 5% under the measured ones (in Carrier and Wei, arXiv:cond-mat/0403409), while its gaps are usually too narrow, and its spin splittings have had only one test against measurement (Sakano et al., arXiv:1205.3005)."}, "notes": ["The bands, and so the gap, were made self-consistent with spin–orbit coupling, with no atom moved.", "The crystal has an inversion, which with time reversal keeps every level twofold, so no band's spins are split."], "caution": "The crystal's structure or ground state is in some doubt; see the notes after the results.", "values": {"r²SCAN_gap_without_the_coupling_eV": 0.46, "r²SCAN_gap_with_the_coupling_eV": 0.38, "valence_top_at": "Γ", "conduction_bottom_at": "Γ", "valence_split_off_energy_eV": 0.2, "valence_spin_splitting_meV": 0, "valence_spin_splitting_coefficient_α_eV_Å": 0, "conduction_spin_splitting_meV": 0, "conduction_spin_splitting_coefficient_α_eV_Å": 0}, "structure": {"cell": {"a": 4.237, "c": 4.75}, "sites": [["Ca", "1a", 0, 0, 0], ["Mg", "2e", 0, 0.5, 0.5], ["As", "1c", 0.5, 0.5, 0], ["N", "1b", 0, 0, 0.5]], "relaxed_in": "r²SCAN", "starting_structure": "a calculated one from the Alexandria database"}, "ground_state": {"method": "r²SCAN", "program": "dft", "energy_above_hull_meV_per_atom": 92, "magnetic_order": "none"}, "notes_on_the_results": {"notes": ["Without the coupling, the valence edge at Γ has three levels within 60 meV. With it, the second pair of levels there lies 68 meV lower than the first, and the third 236 meV lower. That fits one threefold level which the crystal field has split, with a split-off energy of 196 meV, though the levels' orbitals weren't examined.", "Without the coupling, the conduction edge isn't a threefold level that lies clear of the other bands, so it gets no split-off energy.", "The remaining notes are on the crystal's structure and ground state.", "In r²SCAN, a gap as narrow as this crystal's is often half the real one, or less."]}, "run_times": {"this_property": ["r²SCAN+SOC single point with band energies (5 atoms, 192 k-points, with a search for the band edges over many further k-points): 7 s on 16 vCPUs (AMD EPYC)."]}}